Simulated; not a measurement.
{"formula": "ZrTi2NiPd3As4", "space_group": "Pm", "property": "relaxed structure and formation energy", "method": {"name": "r²SCAN", "program": "dft", "known_error": "On compounds other than oxides and halides in our tests, it missed measured formation enthalpies by 0.06 eV per atom and volumes by 1.6% on average. Its competing phases and elements may have used any of our builds. Put on one zero, their energies agreed within 0.13 meV per atom in nine of ten, but about one magnetic run in fifty ended in another state."}, "notes": ["A learned potential took the relaxation's first steps, and DFT finished it. No distortion of lower symmetry was looked for, except any that an order of spins or orbitals brings, so the crystal may be unstable against one.", "The hull is built from a list of measured and predicted phases of these elements, in the same method. Most of those were relaxed by a learned potential and then loosely by DFT, which in a few left the potential's cell as it was.", "In our tests the cohesive energies of 22 transition metals missed by 0.4 eV per atom on average, and a compound carries its elements' errors in proportion.", "The states at the Fermi level are averaged over about 0.1 eV.", "A label such as Ti1 counts that element's sites, in the structure's order.", "The formation energy is relative to ω-Zr (lower in r²SCAN than its usual form), ω-Ti (lower in r²SCAN than its usual form), ferromagnetic fcc Ni, fcc Pd (ferromagnetic in r²SCAN, unlike the real metal; the moments lower that metal by about 10 meV per Pd atom) and black As (not its usual form).", "Our list of phases has no other structure of this formula, so none was compared."], "structure": {"cell": {"a": 6.351, "b": 3.83, "c": 7.499, "beta": 90.47}, "sites": [["Zr", "1a", 0, 0, 0], ["Ti", "1b", 0.078, 0.5, 0.3711], ["Ti", "1b", 0.5732, 0.5, 0.5085], ["Ni", "1b", 0.686, 0.5, 0.1339], ["Pd", "1a", 0.3997, 0, 0.2464], ["Pd", "1a", 0.8877, 0, 0.6258], ["Pd", "1b", 0.1706, 0.5, 0.7453], ["As", "1a", 0.3052, 0, 0.5651], ["As", "1a", 0.7904, 0, 0.3088], ["As", "1b", 0.3009, 0.5, 0.0614], ["As", "1b", 0.743, 0.5, 0.8203]], "relaxed_in": "r²SCAN", "before_relaxation": {"source": "a calculated one from the Open Quantum Materials Database", "space_group": "Pm", "cell": {"a": 6.355, "b": 3.859, "c": 7.555, "beta": 90.44}, "sites": [["Zr", "1a", 0, 0, 0], ["Ti", "1b", 0.0775, 0.5, 0.3702], ["Ti", "1b", 0.5741, 0.5, 0.5052], ["Ni", "1b", 0.6863, 0.5, 0.1318], ["Pd", "1a", 0.3956, 0, 0.2476], ["Pd", "1a", 0.89, 0, 0.6251], ["Pd", "1b", 0.1754, 0.5, 0.7449], ["As", "1a", 0.309, 0, 0.5679], ["As", "1a", 0.7899, 0, 0.3083], ["As", "1b", 0.3033, 0.5, 0.0602], ["As", "1b", 0.7415, 0.5, 0.8177]]}}, "values": {"formation_energy_eV_per_atom": -0.784, "energy_above_hull_meV_per_atom": 31, "cohesive_energy_eV_per_atom": 4.74, "band_gap_eV": 0.0, "states_at_fermi_level_per_eV_per_atom": 0.17, "unenhanced_sommerfeld_coefficient_mJ_per_K2_per_mol_of_atoms": 0.41, "density_g_per_cm3": 7.87, "volume_Å3_per_atom": 16.58, "magnetic_order": "none", "dimensions_of_bonding": 3, "is_polar": true, "nearest_neighbours_Å": {"Ni–As": 2.38, "Pd–As": 2.44, "Ti–As": 2.57, "Zr–As": 2.68}, "neighbours": {"Zr": "5 As (1 at 2.68, 2 at 2.74 and 2 at 2.85 Å), 4 Pd (1 at 2.89, 2 at 2.92 and 1 at 3.13 Å), 2 Ni at 2.95 Å and 2 Ti at 3.41 Å [1 more As at 3.81 Å]", "Ti1": "5 As (2 at 2.68, 1 at 2.73 and 2 at 2.80 Å), 5 Pd (1 at 2.86, 2 at 2.96 and 2 at 2.97 Å), 1 Ni at 3.05 Å, 2 Ti at 3.30 and 3.38 Å and 2 Zr at 3.41 Å", "Ti2": "5 As (1 at 2.57, 2 at 2.60 and 2 at 2.80 Å), 5 Pd (2 at 2.90, 2 at 2.95 and 1 at 3.12 Å), 1 Ni at 2.90 Å and 2 Ti at 3.30 and 3.38 Å", "Ni": "4 As (1 at 2.38, 2 at 2.41 and 1 at 2.50 Å), 2 Pd at 2.78 Å, 2 Ti at 2.90 and 3.05 Å and 2 Zr at 2.95 Å", "Pd1": "4 As (2 at 2.44, 1 at 2.47 and 1 at 2.52 Å), 2 Ni at 2.78 Å, 4 Ti (2 at 2.95 and 2 at 2.96 Å) and 1 Zr at 3.13 Å [PdAs₄ tetrahedron, angles 94 to 119°]", "Pd2": "4 As (1 at 2.45, 2 at 2.58 and 1 at 2.69 Å), 2 Pd at 2.77 Å, 1 Zr at 2.89 Å and 4 Ti (2 at 2.90 and 2 at 2.97 Å) [PdAs₄ tetrahedron, angles 94 to 117°]", "Pd3": "4 As (3 at 2.50 and 1 at 2.78 Å), 2 Pd at 2.77 Å, 2 Ti at 2.86 and 3.12 Å and 2 Zr at 2.92 Å", "As1": "4 Pd (1 at 2.47, 2 at 2.50 and 1 at 2.69 Å) and 4 Ti (2 at 2.60 and 2 at 2.80 Å)", "As2": "2 Ni at 2.41 Å, 2 Pd at 2.45 and 2.52 Å, 1 Zr at 2.68 Å and 4 Ti (2 at 2.68 and 2 at 2.80 Å)", "As3": "3 Pd (2 at 2.44 and 1 at 2.50 Å), 1 Ni at 2.50 Å, 1 Ti at 2.73 Å and 2 Zr at 2.74 Å", "As4": "1 Ni at 2.38 Å, 1 Ti at 2.57 Å, 3 Pd (2 at 2.58 and 1 at 2.78 Å) and 2 Zr at 2.85 Å"}, "shortest_distances_of_other_pairs_Å": {"Zr–Zr": 3.83, "Ni–Ni": 3.83}, "lowest_mixture_of_other_formulas": [{"formula": "Ti3Ni2Pd2As4", "space_group": "Pm", "share_of_atoms": 0.5, "formation_energy_eV_per_atom": -0.757, "structure_is_from": "OQMD"}, {"formula": "Zr3Pd4As4", "space_group": "Pm", "share_of_atoms": 0.315, "formation_energy_eV_per_atom": -0.934, "structure_is_from": "OQMD"}, {"formula": "TiAs", "space_group": "P6_3/mmc", "share_of_atoms": 0.091, "formation_energy_eV_per_atom": -1.06, "structure_is_from": "the Materials Project"}, {"formula": "Pd5As2", "space_group": "P6_3", "share_of_atoms": 0.059, "formation_energy_eV_per_atom": -0.376, "structure_is_by_analogy": true}, {"formula": "ZrPd5As", "space_group": "P4/mmm", "share_of_atoms": 0.035, "formation_energy_eV_per_atom": -0.662, "structure_is_from": "Alexandria"}], "energy_above_that_mixture_meV_per_atom": 31}, "notes_on_the_results": {"notes": ["Through its 5 As, Zr shares edges with 2 Zr, 2 Ti, 2 Ni and 4 Pd, and corners with 4 Ti, 2 Ni and 6 Pd. Through its 5 As, Ti1 shares edges with 2 Zr, 4 Ti, 1 Ni and 5 Pd, and corners with 4 Ti (Ti–As–Ti 137 to 139°), 3 Ni and 5 Pd. Through its 5 As, Ti2 shares edges with 4 Ti, 1 Ni and 5 Pd, and corners with 4 Zr, 4 Ti (Ti–As–Ti 137 to 139°), 3 Ni and 5 Pd. Through its 4 As, Ni shares edges with 2 Zr, 2 Ti and 2 Pd, and corners with 2 Zr, 6 Ti, 2 Ni (Ni–As–Ni 105°) and 6 Pd. Through its 4 As, Pd1 shares edges with 1 Zr, 4 Ti and 2 Ni, and corners with 3 Zr, 2 Ti and 8 Pd (Pd–As–Pd 103 to 128°). Through its 4 As, Pd2 shares edges with 1 Zr, 4 Ti and 2 Pd, and corners with 3 Zr, 2 Ti, 4 Ni and 4 Pd (Pd–As–Pd 96 to 115°). Through its 4 As, Pd3 shares edges with 2 Zr, 2 Ti and 2 Pd, and corners with 6 Ti, 2 Ni and 6 Pd (Pd–As–Pd 100 to 128°).", "No lower state came from starting with parallel or opposed spins.", "It has no gap, as the valence and conduction bands overlap, by at least 0.28 eV."]}, "run_times": {"relaxation_and_ground_state": ["The learned potential PET-OMat, first guess at the structure, which DFT may not use (11 atoms): 8 s on 4 vCPUs (Intel Xeon).", "r²SCAN single point, 4 runs (11 atoms): from 16 s (192 k-points, light settings) to 27 s (54 k-points, spin-polarised) on 4 vCPUs (AMD EPYC), summing to 84 s.", "r²SCAN single point, 9 runs: from 14 s (11 atoms, 192 k-points, spin-polarised, light settings) to 41 s (22 atoms, 90 k-points, spin-polarised, light settings) on 16 vCPUs (AMD EPYC), summing to 3.8 min.", "r²SCAN relaxation (11 atoms, 210 k-points, 5 steps): 19 s on 16 vCPUs (AMD EPYC).", "r²SCAN single point with band energies, 3 runs (11 atoms, 240 k-points): from 12 s (bands at 25 k-points) to 51 s (bands at 1,109 k-points) on 16 vCPUs (AMD EPYC), summing to 83 s.", "Together these used 94 vCPU-minutes."]}}